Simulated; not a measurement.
{"film": "amorphous In–Ga–Zn oxide (In:Ga:Zn = 1:1:4)", "defect": "two H in an oxygen vacancy", "method": "Plane-wave PAW DFT in VASP 6.6.1, with the potentials In_d, Ga_d_GW, Zn, O and H, at 450 eV, in a periodic amorphous cell of about 72 metal atoms, made self-consistent at the one k-point (¼, ¼, ¼). Each run begins with a rough one in PBEsol, which in a charged cell gives a BRMIX warning, as it starts from neutral atoms. Every run is a single point at a structure that r²SCAN relaxed in our DFT code, in a cell that a learned potential had quenched. A defect's structure is a minimum from a search about one site. It needn't be the lowest there, nor its charge the stable one. The cell has one defect for about 100 O, and a uniform background cancels any charge. Its O are matched to the perfect film's by the least movement, which also names any vacant site, and a distance from the defect is from the nearest of that site and its H. r²SCAN and LAK are meta-GGAs, and HSE06 is a screened hybrid. A quadrupole coupling, as NMR sees it, is C_Q = eQV_zz/h, where V_zz is the largest principal value in size of the electric field gradient at the nucleus, with the atoms at rest and no spin. η is that tensor's asymmetry, from 0 to 1, and near 1 the sign of C_Q means little. Q is 2.85783 for ²H, −25.58 for ¹⁷O, 772 for ¹¹⁵In, 107 for ⁷¹Ga and 122 for ⁶⁷Zn, in mb (Pyykkö, Mol. Phys. 116, 1328, 2018), the last good to 8%. The cores are frozen, so their polarisation is left out. The atoms described are any H, any hydroxyl's O, the nearest metal to any H on metal and, where electrons are trapped, the nearby metal or pair of metals whose spheres gain most s electrons in r²SCAN. Beside an H, those must also match the metals that hold the electrons in our DFT code. If that leaves no O or no metal, the most changed one is added, which is that within 4 Å whose 1s level the defect moves most, up or down. In, Ga and Zn count as bonded to O within 2.65, 2.35 and 2.5 Å, and to H within 2.45, 2.2 and 2.25, and H to O within 1.3.", "film's_making": "The film is modelled by 6 cubic, periodic and stoichiometric cells of 156 atoms, with no surface and no hydrogen of their own. A learned potential cooled each from a melt, at 10 K/ps from 1,900 to 700 K, at no pressure. 2 more of this film's cells were dropped for beginning to crystallise. r²SCAN relaxed the cells to zero pressure, though a cube keeps a shear stress of about 1 GPa, and aged them: it put a vacancy (neutral, and +2) or a proton at each O, or a hydride beside each metal atom, relaxed, undid that and relaxed again, and kept any form that was over 0.04 eV lower with no O–O or metal–metal bond. A wider search can still find lower ones. A sputtered or ALD film isn't made so, and its structure may differ.", "known_errors": "Against PySCF's r²SCAN with all electrons in 11 small molecules, the gradients at In, Ga and Zn were on average 10 to 12% too small with the usual potentials, and 2 to 4% with semicore ones, which free the next s and p shells. With either they were about 4% too small at O, and 3% too large at H. In four cells of amorphous InGaZnO₄, semicore potentials raised In's by 10%, Ga's by 9% and Zn's by 4%. No value here is corrected for that. In five defects' cells with the usual potentials, a cutoff of 600 eV or four k-points moved an element's in r²SCAN by under 1% on average. No larger cell was tried, and no second code has repeated a film.", "lab_check": "Against seven measured couplings of Zn, Ga and O in crystalline oxides and hydroxides, r²SCAN's median miss was 20%, which misses our bar of 15%, LAK's 20% and HSE06's 18%. r²SCAN's were 20 to 26% too small at three Ga, 43% at the one Zn, and up to 17% too large at three O. With semicore potentials, which we tried afterwards, its median miss was 18%. We found none at In or H, or in a film.", "series": "Quadrupole couplings: pairs of H in oxygen vacancies in amorphous In–Ga–Zn oxide (In:Ga:Zn = 1:1:4)", "cell": {"name": "cell 5, site 107", "atoms_with_no_defect": "In12 Ga12 Zn48 O84", "side_Å": 12.55, "film's_density_g/cm³": 5.7}, "charge": "0", "hydrogen_is": "two H on metals", "metals_about_the_vacant_site_in_the_perfect_film": "InGaZn2", "atoms_within_4_Å_of_the_defect_or_described_below,_by_their_numbers_in_this_cell,_xyz_in_Å": "the vacant site: 0.00 -0.26 -0.31; H 155: 0.00 0.00 0.00; H 156: -1.32 -2.39 -0.25; Ga 15: -0.33 1.56 -0.31; In 3: -1.04 -1.79 -1.90; Zn 28: 0.34 -0.55 1.73; In 9: 0.37 -3.55 0.23; Zn 62: -2.44 -2.26 1.63; O 122: -0.42 -2.43 1.85; O 116: 1.09 -2.33 -1.37; Zn 68: 2.48 -0.93 -0.53; Zn 31: -2.74 -4.48 -0.88; O 124: -2.50 -3.31 -2.47; O 108: -0.83 -5.04 -0.50; O 153: -3.46 -3.70 0.90; O 95: -2.84 -0.63 -1.74; O 140: 2.19 -1.03 1.41; O 103: -2.15 1.79 -0.37; O 107: 0.45 2.65 0.97; O 87: -2.74 -0.42 1.37; O 85: 0.03 2.11 -2.07; O 146: 2.64 0.92 -1.15; O 111: -0.57 0.56 2.97; Ga 13: -3.21 0.30 -0.23; O 99: -0.56 -0.75 -3.57; Zn 61: -4.10 -2.07 -2.28; Zn 49: -0.35 2.57 2.75; In 1: 2.03 2.82 -1.96", "nuclei": [{"nucleus": "²H of atom 155", "is": "an H on metal", "neighbours_(and_how_many_O_each_metal_has)": "Ga at 1.63 Å (3 O), Zn at 1.84 Å (3 O); nearest O at 2.80 and 2.82 Å", "C_Q_MHz": {"r²SCAN": 0.063, "LAK": 0.065, "HSE06": 0.064}, "η": {"r²SCAN": 0.38, "LAK": 0.37, "HSE06": 0.4}}, {"nucleus": "²H of atom 156", "is": "an H on metal", "neighbours_(and_how_many_O_each_metal_has)": "In at 1.78 Å (4 O), In at 2.10 Å (4 O), Zn at 2.19 Å (4 O); nearest O at 2.28 and 2.66 Å", "C_Q_MHz": {"r²SCAN": 0.047, "LAK": 0.049, "HSE06": 0.048}, "η": {"r²SCAN": 0.57, "LAK": 0.57, "HSE06": 0.59}}, {"nucleus": "¹⁷O of atom 140", "is": "the most changed O within 4 Å", "neighbours_(and_how_many_O_each_metal_has)": "Zn at 1.93 Å (3 O), Zn at 1.96 Å (4 O), Zn at 1.97 Å (4 O), Zn at 2.13 Å (5 O)", "from_the_defect_Å": 2.8, "in_the_perfect_film": "Zn at 1.93 Å (4 O), Zn at 1.98 Å (5 O), Zn at 1.99 Å (4 O), Zn at 2.10 Å (5 O)", "moved_from_there_Å": 0.06, "in_the_perfect_film_in_r²SCAN": {"C_Q_MHz": 2.57, "η": 0.74}, "C_Q_MHz": {"r²SCAN": 2.87, "LAK": 2.7, "HSE06": 2.95}, "η": {"r²SCAN": 0.44, "LAK": 0.43, "HSE06": 0.46}}, {"nucleus": "⁷¹Ga of atom 15", "is": "the nearest metal to an H on metal", "neighbours": "O at 1.83, 1.85 and 1.87 Å; H at 1.63 Å; nearest metal Zn at 2.97 Å", "from_the_defect_Å": 1.63, "in_the_perfect_film": "O at 1.84, 1.84, 1.86 and 1.87 Å; nearest metal Zn at 2.97 Å", "moved_from_there_Å": 0.13, "in_the_perfect_film_in_r²SCAN": {"C_Q_MHz": 4.5, "η": 0.94}, "C_Q_MHz": {"r²SCAN": -6.1, "LAK": -6.1, "HSE06": -6.6}, "η": {"r²SCAN": 0.89, "LAK": 0.9, "HSE06": 0.81}}, {"nucleus": "¹¹⁵In of atom 3", "is": "the nearest metal to an H on metal", "neighbours": "O at 2.03, 2.15, 2.19 and 2.25 Å; H at 1.78 Å; nearest metal Zn at 3.00 Å", "from_the_defect_Å": 1.78, "in_the_perfect_film": "O at 2.05, 2.09, 2.14, 2.18 and 2.26 Å; nearest metal Zn at 3.07 Å", "moved_from_there_Å": 0.28, "in_the_perfect_film_in_r²SCAN": {"C_Q_MHz": -138, "η": 0.94}, "C_Q_MHz": {"r²SCAN": -410, "LAK": -411, "HSE06": -430}, "η": {"r²SCAN": 0.82, "LAK": 0.8, "HSE06": 0.82}}], "other_atoms_within_4_Å": {"columns": "the atom (and its neighbours), its distance from the defect in Å, C_Q in MHz in the perfect film in r²SCAN, the same here in r²SCAN, LAK and HSE06, and η here in r²SCAN", "rows": ["Zn 28 (3 O and 1 H, was 4 O) 1.84 -16.7 -27.9 -28.2 -29.1 0.76", "In 9 (4 O and 1 H, was 4 O) 2.10 -183 -138 -137 -148 0.55", "Zn 62 (4 O and 1 H, was 4 O) 2.19 -25.5 -22.3 -22.5 -23.1 0.88", "O 122 (In2Zn2) 2.28 -2.73 2.36 2.35 2.42 0.56", "O 116 (In2Zn2) 2.57 2.89 -0.87 -0.83 -0.85 0.77", "Zn 68 (4 O, was 5 O) 2.57 -16.8 20.4 20.9 20.8 0.21", "Zn 31 (4 O) 2.60 -20.5 -18.2 -18.5 -19.2 0.68", "O 124 (InZn3) 2.68 2.66 -1.64 -1.59 -1.61 0.78", "O 108 (InGaZn) 2.70 4.56 4.13 3.76 4.34 0.48", "O 153 (Zn4) 2.76 1.14 1.37 1.36 1.37 0.15", "O 95 (InGaZn2, was InGaZn) 2.76 3.50 -3.59 -3.38 -3.77 0.93", "O 103 (Ga2Zn) 2.82 -3.75 4.16 3.86 4.36 0.79", "O 107 (GaZn2) 2.86 5.71 5.69 5.32 5.87 0.81", "O 87 (InGaZn) 2.92 4.93 4.99 4.68 5.18 0.54", "O 85 (InGaZn2) 2.95 -2.41 -2.60 -2.51 -2.65 0.59", "O 146 (InZn2) 3.01 5.37 5.58 5.04 5.86 0.60", "O 111 (In2Zn2) 3.07 2.22 2.40 2.27 2.50 0.93", "Ga 13 (4 O) 3.24 -12.1 -13.4 -13.4 -13.8 0.68", "O 99 (In2Zn2) 3.34 2.71 3.28 3.01 3.50 0.32", "Zn 61 (4 O) 3.46 -18.9 -19.7 -19.9 -20.6 0.60", "Zn 49 (4 O) 3.78 14.2 15.6 16.0 16.1 0.74", "In 1 (5 O) 3.99 -79 79 79 82 0.78"]}, "run_times": ["r²SCAN ground state, with core levels and field gradients, in VASP, 2 runs (156 to 157 atoms): 455 to 602 s each on 16 vCPUs (AMD EPYC, Intel Xeon).", "LAK ground state, with core levels and field gradients, in VASP (157 atoms): 506 s on 16 vCPUs (Intel Xeon).", "HSE06 ground state, with core levels and field gradients, in VASP (157 atoms): 2,737 s on 16 vCPUs (AMD EPYC)."]}